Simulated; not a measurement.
{"formula": "Zr5IrCu4", "space_group": "P4/mmm", "property": "magnetic moments under pressure", "method": {"name": "r²SCAN, from cells of slightly less and more volume with the shape and atoms relaxed, at 0 K", "program": "dft", "known_error": "In our tests of r²SCAN on three strongly magnetic metals, the net moment's fall with pressure was within 12% of the measured one in two of them, but three times too small in YFe₂, and in 29 crystals whose d ln m/d ln V was 1 or more, another meta-GGA found no magnetic order in half, and typically differed by a factor of two in the rest."}, "notes": ["The values leave out spin–orbit coupling.", "The remaining notes are on the crystal's structure and ground state.", "r²SCAN can give a metal moments that are too large, or that the real one lacks, and can choose the wrong order."], "caution": "The crystal's structure or ground state is in some doubt; see the notes after the results.", "values": {"log_moment_slope_with_log_volume": 0.62, "hydrostatic_bulk_modulus_GPa": 137}, "structure": {"cell": {"a": 3.293, "c": 16.089}, "sites": [["Zr", "1a", 0, 0, 0], ["Zr", "2g", 0, 0, 0.2004], ["Zr", "2g", 0, 0, 0.3996], ["Ir", "1d", 0.5, 0.5, 0.5], ["Cu", "2h", 0.5, 0.5, 0.0993], ["Cu", "2h", 0.5, 0.5, 0.3002]], "relaxed_in": "r²SCAN", "starting_structure": "a calculated one from the Alexandria database"}, "ground_state": {"method": "r²SCAN", "program": "dft", "energy_above_hull_meV_per_atom": 80, "magnetic_order": "antiferromagnetic", "kind_of_order_is_decided_in_this_method": false}, "notes_on_the_results": {"notes": ["With 2% less and more volume (steps of 0.02 in ln V), and the shape and atoms relaxed, in the same magnetic order, the pressure changes by +2.86 and −2.63 GPa, which is a bulk modulus of 137 GPa. Each 1% of volume changes a by 0.31% and c by 0.38%.", "The integral of the spin density's size, which is 0.25 μB per atom, changes by −1.29% when squeezed and by +1.20% when stretched, so d ln m/d ln V is 0.62.", "The remaining notes are on the crystal's structure and ground state.", "The magnetic order is undecided, since the lowest states are too close to rank with confidence."]}, "run_times": {"this_property": ["r²SCAN relaxation in a fixed cell, 5 runs (20 atoms, 242 k-points, spin-polarised): from 57 s (1 step) to 3.3 min (4 steps) on 16 vCPUs (Intel Xeon), summing to 9.4 min."]}}